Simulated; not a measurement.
{"formula": "(H3O)NO3", "space_group": "Pna2_1", "property": "electric field gradients and quadrupole couplings", "method": {"name": "r²SCAN+rVV10", "program": "dft", "known_error": "In our tests on 74 crystals, 83 quadrupole couplings of various elements lay typically 10% from the measured ones, and within 25% four times in five, though small ones can be far off."}, "notes": ["The gradients are for atoms at rest. Vzz is the tensor's principal value of largest size. A coupling is the size of eQVzz/h, for the isotope's tabulated quadrupole moment Q (Stone, IAEA, INDC(NDS)-0833, 2021). A site's number counts its element's sites in the structure's order.", "Our tests had no ²H, and no ¹⁴N in a molecule. Where water or a CH₃, NH₃ or NH₄ group turns, a measured coupling is an average, and can be far smaller.", "The remaining notes are on the crystal's structure and ground state.", "In a crystal of molecules, the gap in r²SCAN+rVV10 was typically 35 to 45% narrower than by G₀W₀ in our tests."], "caution": "The crystal's structure or ground state is in some doubt; see the notes after the results.", "structure": {"cell": {"a": 6.065, "b": 8.47, "c": 5.391}, "sites": [["N", "4a", 0.201, 0.0927, 0], ["H", "4a", 0.0823, 0.2468, 0.3237], ["H", "4a", 0.1109, 0.3621, 0.5716], ["H", "4a", 0.1182, 0.1695, 0.6063], ["O", "4a", 0.0473, 0.2585, 0.5076], ["O", "4a", 0.1081, 0.222, 0.04], ["O", "4a", 0.2141, 0.04, 0.7832], ["O", "4a", 0.2188, 0.5156, 0.6766]], "relaxed_in": "r²SCAN+rVV10", "starting_structure": "a calculated one from the Materials Project"}, "values": {"sites": {"N": {"Vzz_1e21_V_per_m2": -0.4, "asymmetry": 0.07, "Vzz_axis": "at 86° to its shortest bond (to O)", "isotope": "14N", "quadrupole_coupling_size_MHz": 0.198, "highest_NQR_line_MHz": 0.152}, "H1": {"Vzz_1e21_V_per_m2": 2.13, "asymmetry": 0.17, "isotope": "2H", "quadrupole_coupling_size_MHz": 0.147, "highest_NQR_line_MHz": 0.117}, "H2": {"Vzz_1e21_V_per_m2": 2.14, "asymmetry": 0.18, "isotope": "2H", "quadrupole_coupling_size_MHz": 0.148, "highest_NQR_line_MHz": 0.117}, "H3": {"Vzz_1e21_V_per_m2": 2.16, "asymmetry": 0.19, "isotope": "2H", "quadrupole_coupling_size_MHz": 0.149, "highest_NQR_line_MHz": 0.119}, "O1": {"Vzz_1e21_V_per_m2": -12.6, "asymmetry": 0.01, "isotope": "17O", "quadrupole_coupling_size_MHz": 7.8, "highest_NQR_line_MHz": 2.34}, "O2": {"Vzz_1e21_V_per_m2": 21.2, "asymmetry": 0.68, "isotope": "17O", "quadrupole_coupling_size_MHz": 13.1, "highest_NQR_line_MHz": 3.66}, "O3": {"Vzz_1e21_V_per_m2": 21.4, "asymmetry": 0.68, "isotope": "17O", "quadrupole_coupling_size_MHz": 13.2, "highest_NQR_line_MHz": 3.69}, "O4": {"Vzz_1e21_V_per_m2": 21.3, "asymmetry": 0.67, "isotope": "17O", "quadrupole_coupling_size_MHz": 13.2, "highest_NQR_line_MHz": 3.68}}}, "ground_state": {"method": "r²SCAN+rVV10", "program": "dft", "energy_above_hull_meV_per_atom": 0, "magnetic_order": "none"}, "notes_on_the_results": {"notes": ["Among the atoms of N, Vzz lies along 4 different directions.", "By Löwdin's projections, N's p orbital along the axis of Vzz holds 1.15 electrons, and the two across it 0.98 each on average. These counts move charge from anions to cations, so they compare only between sites with like neighbours, and to about 0.03 electron. In our tests an imbalance of under 0.2 electron followed the gradient poorly.", "The remaining notes are on the crystal's structure and ground state.", "Learned potentials relaxed some other structures of this formula and put them higher, and DFT didn't calculate them, so one may still be lower."]}, "run_times": {"this_property": ["r²SCAN+rVV10 single point with electric field gradients (32 atoms, 144 k-points): 11 s on 16 vCPUs (AMD EPYC).", "r²SCAN+rVV10 single point (32 atoms, 144 k-points): 16 s on 16 vCPUs (AMD EPYC).", "Together these used 7.2 vCPU-minutes."]}}